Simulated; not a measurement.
{"formula": "La2ZrS5", "space_group": "Pnma", "property": "relaxed structure and ground state", "method": {"name": "r²SCAN", "program": "ABINIT 10.8.3", "in_general": "The crystal is relaxed with density functional theory in ABINIT, a plane-wave PAW code, using r²SCAN, a meta-GGA functional, with spin. DFT starts from a learned potential's guess (PET-MAD or PET-OMat) where that lies near the starting structure, and from the starting structure too where the guess goes far. A few collinear magnetic orders are tried wherever a moment survives, and the relaxation keeps the starting symmetry unless such an order lowers it. All this is at 0 K, for perfectly ordered crystals, without zero-point energy, spin–orbit coupling, a Hubbard U or long-range dispersion forces. ABINIT's PAW files are the JTH set, which was made with PBE."}, "values": {"volume_Å3_per_atom": 22.25, "density_g_per_cm3": 4.94, "formation_energy_eV_per_atom": -2.298, "band_gap_eV": 1.43, "least_direct_gap_eV": 1.43, "magnetic_order": "none"}, "structure": {"cell": {"a": 11.608, "b": 8.232, "c": 7.449}, "sites": [["La", "8d", 0.1723, 0.0014, 0.0531], ["Zr", "4c", 0.0093, 0.25, 0.5729], ["S", "4c", 0.0046, 0.25, 0.9413], ["S", "4c", 0.1898, 0.25, 0.3579], ["S", "4c", 0.2934, 0.25, 0.8371], ["S", "8d", 0.0759, 0.5338, 0.6739]], "relaxed_in": "r²SCAN", "starting_structure": "a measured one from the Crystallography Open Database", "before_relaxation": {"space_group": "Pnma", "cell": {"a": 11.478, "b": 8.201, "c": 7.38}, "sites": [["La", "8d", 0.1712, 0.0018, 0.0584], ["Zr", "4c", 0.01, 0.25, 0.5709], ["S", "4c", 0.0044, 0.25, 0.9423], ["S", "4c", 0.1931, 0.25, 0.3594], ["S", "4c", 0.2915, 0.25, 0.84], ["S", "8d", 0.0736, 0.5347, 0.6777]]}}, "measured": ["Measured at 100 K: a = 11.478 Å, b = 8.201 Å and c = 7.380 Å (Raw and Ibers, Acta Crystallographica E, 2011; COD 2232987). The relaxed volume is 2.5% larger. In the measured cell, the relaxed fractional coordinates put every atom within 0.05 Å of its measured place."], "notes_on_the_results": {"notes": ["Relaxed La₂ZrS₅: space group Pnma, 32 atoms in the primitive cell, 22.25 Å³ per atom, 4.94 g/cm³", "Neighbours: La has 9 S (8 at 2.92 to 3.07 and 1 at 3.54 Å). Zr has 7 S at 2.57 to 2.75 Å. S1 has 1 Zr at 2.75 Å and 4 La (2 at 2.92 and 2 at 2.94 Å). S2 has 1 Zr at 2.64 Å and 4 La (2 at 2.99 and 2 at 3.06 Å). S3 has 1 Zr at 2.59 Å and 4 La (2 at 2.96 and 2 at 2.99 Å). S4 has 2 Zr at 2.57 and 2.74 Å (107° apart) and 3 La (1 at 3.05, 1 at 3.07 and 1 at 3.54 Å).", "Formation energy: −2.298 eV per atom, from double hcp La (space group P6_3/mmc), ω-Zr (space group P6/mmm, lower in r²SCAN than its usual form) and orthorhombic S₈ (space group Fddd).", "Magnetism: no moments survive from a start with parallel spins.", "Band gap (r²SCAN): 1.43 eV, direct, at Γ."]}, "run_times": {"this_calculation": ["The learned potential PET-MAD, first guess at the structure, which DFT may not use (32 atoms): 15 s on 4 vCPUs (AMD EPYC).", "ABINIT, r²SCAN single point, 2 runs (32 atoms): 14 min (36 k-points) and 18 min (8 k-points, spin-polarised, light settings) on 16 vCPUs (AMD EPYC).", "The learned potential PET-OMat, finite-difference Hessian to precondition DFT's relaxation (32 atoms): 14 s on 4 vCPUs (AMD EPYC).", "ABINIT, r²SCAN relaxation (32 atoms, 8 k-points, 4 steps): 72 min on 16 vCPUs (AMD EPYC).", "ABINIT, r²SCAN single point with band energies (32 atoms, 18 k-points, bands at 65 k-points): 42 min on 16 vCPUs (Intel Xeon).", "Together these used 39 vCPU-hours."]}}